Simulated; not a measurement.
{"formula": "YSc12Zr5", "space_group": "C2/m", "property": "magnetic ground state among collinear orders", "method": {"name": "r²SCAN", "program": "dft", "known_error": "On metals with no moment on V to Ni or in an f shell in our tests, it told rightly whether a magnet has a net moment or is an antiferromagnet in 4 of 7, gave moments to 7 of 18 that have no magnetic order, and made weak magnets' moments several times too large. Its competing phases and elements may have used any of our builds. Put on one zero, their energies agreed within 0.13 meV per atom in nine of ten, but about one magnetic run in fifty ended in another state."}, "notes": ["The moments are spins alone, and a site's is that within a sphere whose radius is about 0.4 of its atom's shortest bond.", "A label such as Sc1 counts that element's sites, in the structure's order."], "caution": "Some of these results are doubtful; see the notes after them.", "values": {"magnetic_order": "ferrimagnetic", "kind_of_order_is_decided_in_this_method": false, "net_moment_μB_per_formula_unit": 3.11, "magnetisation_T": 0.081, "site_moments_μB": {"Sc1": 0.25, "Sc2": [0.47, -0.28], "Sc3": [0.47, -0.28], "Sc4": 0.25, "Zr2": -0.09}, "spin_polarisation_at_fermi_level_percent": -4, "list_of_orders": [{"order": "the ground state's order (spins opposed in none of the Sc2–Sc3 pairs at 3.24 Å, half of the Sc3–Sc4 pairs at 3.31 Å, none of the Sc1–Sc1 pairs at 5.46 Å and 1/7 of the Sc2–Sc2 pairs at 5.67 Å)", "energy_meV_per_magnetic_atom": -4.9}, {"order": "spins opposed in none of the Sc2–Sc3 pairs at 3.24 Å, none of the Sc3–Sc4 pairs at 3.31 Å, all of the Sc1–Sc1 pairs at 5.46 Å and 1/7 of the Sc2–Sc2 pairs at 5.67 Å", "energy_meV_per_magnetic_atom": -1.8}, {"order": "spins opposed in none of the Sc1–Sc1 pairs at 5.46 Å and all of the Sc4–Zr2 pairs at 5.75 Å (0.3 μB on only half of the Sc)", "energy_meV_per_magnetic_atom": 0}]}, "structure": {"cell": {"a": 5.687, "b": 9.851, "c": 16.09, "beta": 96.77}, "sites": [["Y", "2a", 0, 0, 0], ["Sc", "4i", 0.2206, 0, 0.6601], ["Sc", "4i", 0.396, 0, 0.1678], ["Sc", "8j", 0.1139, 0.17, 0.8322], ["Sc", "8j", 0.2198, 0.333, 0.6602], ["Zr", "2d", 0, 0.5, 0.5], ["Zr", "4g", 0, 0.3334, 0], ["Zr", "4h", 0, 0.1668, 0.5]], "relaxed_in": "r²SCAN", "starting_structure": "a calculated one from the Alexandria database"}, "ground_state": {"method": "r²SCAN", "program": "dft", "energy_above_hull_meV_per_atom": 66}, "notes_on_the_results": {"notes": ["By their coarse meshes of k-points, the list's energies can be several meV off.", "The polarisation is averaged over about 0.1 eV, and is negative since it favours the minority spin.", "The magnetic order is undecided, since the lowest states are too close to rank with confidence. One of them has a net moment of 0.5 μB per formula unit, and the values are for another. Spins are parallel out to 3.28 Å, and opposed in half of the Sc3–Sc4 pairs at 3.32 Å and in half of the Sc1–Sc2 pairs at 3.32 Å. DFT often gives a metal weak moments that the real one lacks, so this one's may not be real.", "This is the lowest state found from 55 collinear starts. The list's distances and energies, per Sc, are from rougher runs with fewer k-points, on the structure relaxed from parallel spins. With the two compared states relaxed and with the full k-points, this state lies 4.6 meV per Sc below the state that parallel spins led to. Some spins of a parallel start turned over by themselves, so there is no relaxed parallel state to compare with. The list leaves out further states, from +2.9 up.", "In its magnetic order, a distortion shifts atoms by up to 0.01 Å, which is averaged out in the structure that is given."]}}